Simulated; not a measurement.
{"formula": "LaMgGa", "space_group": "Pnma", "property": "electric field gradients and quadrupole couplings", "method": {"name": "r²SCAN", "program": "dft", "known_error": "In our tests on 74 crystals, 83 quadrupole couplings of various elements lay typically 10% from the measured ones, and within 25% four times in five, though small ones can be far off."}, "notes": ["The gradients are for atoms at rest. Vzz is the tensor's principal value of largest size. A coupling is the size of eQVzz/h, for the isotope's tabulated quadrupole moment Q (Stone, IAEA, INDC(NDS)-0833, 2021)."], "caution": "Some of these results are doubtful; see the notes after them.", "values": {"sites": {"La": {"Vzz_1e21_V_per_m2": -7.77, "asymmetry": 0.01, "isotope": "139La", "quadrupole_coupling_size_MHz": 38.7, "highest_NQR_line_MHz": 8.3}, "Mg": {"Vzz_1e21_V_per_m2": 0.09, "asymmetry": 0.56, "isotope": "25Mg", "quadrupole_coupling_size_MHz": 0.445, "highest_NQR_line_MHz": 0.127}, "Ga": {"Vzz_1e21_V_per_m2": -3.88, "asymmetry": 0.03, "Vzz_axis": "towards a neighbouring La", "isotope": "69Ga", "quadrupole_coupling_size_MHz": 16.0, "highest_NQR_line_MHz": 8.02}}}, "structure": {"cell": {"a": 6.504, "b": 5.177, "c": 9.105}, "sites": [["La", "4c", 0.2334, 0.25, 0.0821], ["Mg", "4c", 0.0042, 0.25, 0.7334], ["Ga", "4c", 0.2255, 0.25, 0.4137]], "relaxed_in": "r²SCAN", "starting_structure": "a calculated one from the Open Quantum Materials Database"}, "ground_state": {"method": "r²SCAN", "program": "dft", "energy_above_hull_meV_per_atom": 62, "magnetic_order": "none"}, "notes_on_the_results": {"notes": ["Among the atoms of Ga, Vzz lies along 2 different directions.", "By Löwdin's projections, Ga's p orbital along the axis of Vzz holds 0.91 electrons, and the two across it 0.87 each on average. These counts move charge from anions to cations, so they compare only between sites with like neighbours, and to about 0.03 electron. In our tests an imbalance of under 0.2 electron followed the gradient poorly.", "At La and Mg, a coarser mesh of k-points may change the gradient by up to a quarter, or by 0.04 × 10²¹ V/m² where it is small.", "The remaining notes are on the crystal's structure and ground state.", "The crystal lies 62 meV per atom above another structure of this formula, a measured one (COD 7222781) in space group P-62m."]}, "run_times": {"this_property": ["r²SCAN single point with electric field gradients (12 atoms, 630 k-points): 20 s on 16 vCPUs (Intel Xeon).", "r²SCAN single point with electric field gradients (12 atoms, 280 k-points): 56 s on 4 vCPUs (Intel Xeon).", "r²SCAN single point (12 atoms, 280 k-points): 90 s on 4 vCPUs (Intel Xeon).", "Together these used 15 vCPU-minutes."]}}